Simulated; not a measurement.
{"formula": "SrCoCmO4", "space_group": "I4mm", "property": "Bader charges", "method": {"name": "r²SCAN+U (U = 2.3 eV on Co), with Bader's analysis of the density", "program": "our DFT code", "known_error": "In our tests on over 100 crystals, our DFT code's and VASP's mean charges of an element differed by 0.01 e in the median, and by about 0.3 e at most, in perchlorates, where our DFT code's match a calculation with all the electrons."}, "notes": ["Sites are numbered by element in the order of the structure's list, and are given only where an element's atoms differ by 0.05 e or more.", "A Bader charge is not an oxidation state: in a salt it's usually smaller, and in an alloy it also counts how the atoms share the space.", "Our own script averages the atoms' charges, and gives any maximum of the density on a bond between two like atoms of a non-metal or metalloid to those atoms.", "The values leave out spin–orbit coupling.", "The remaining notes are on the crystal's structure and ground state.", "Nearly all the compounds of Cm from which the hull is built are copies of like elements' compounds, so a missing competing phase is likelier than usual.", "In our tests on oxides, the gap in r²SCAN with a U missed measured ones by 0.5 eV on average, and was about as often too wide as too narrow.", "With spin–orbit coupling a gap in r²SCAN+U is usually too narrow, so it needn't be nearer the real one than the gap without.", "r²SCAN+U can choose the wrong magnetic order, or give one to a crystal that really has none."], "caution": "The crystal's structure or ground state is in some doubt; see the notes after the results.", "values": {"mean_charges_e": {"Sr": 1.58, "Co": 1.52, "Cm": 2.08, "O": -1.29}, "charges_of_unlike_sites_e": {"O1": -1.32, "O2": -1.36, "O3": -1.25}, "mean_basin_volumes_Å3": {"Sr": 15.2, "Co": 7.0, "Cm": 16.8, "O": 11.8}}, "structure": {"cell": {"a": 3.769, "c": 12.173}, "sites": [["Sr", "2a", 0, 0, 0], ["Co", "2a", 0, 0, 0.3614], ["Cm", "2a", 0, 0, 0.7194], ["O", "2a", 0, 0, 0.1983], ["O", "2a", 0, 0, 0.5262], ["O", "4b", 0, 0.5, 0.3493]], "relaxed_in": "r²SCAN+U (U = 2.3 eV on Co)", "starting_structure": "a guess, made by putting other elements into another crystal's structure, with its cell estimated from like compounds, by learned potentials and a fit to DFT's volumes"}, "ground_state": {"method": "r²SCAN+U", "program": "our DFT code", "energy_above_hull_meV_per_atom": 0, "magnetic_order": "antiferromagnetic"}, "notes_on_the_results": {"notes": ["The remaining notes are on the crystal's structure and ground state.", "One compound that might be among its lowest competing phases, Co₃Cm₄O₁₀ (structure by analogy, space group P2_1/c, with 68 atoms in its primitive cell), went uncalculated, so the energy above the hull may be too low."]}, "run_times": {"this_property": ["Our DFT code, r²SCAN+U single point with Bader charges (14 atoms, 216 k-points, spin-polarised): 45 s on 16 vCPUs (Intel Xeon)."]}}